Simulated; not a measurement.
{"formula": "NaPbGaF6", "space_group": "P312", "property": "refractive index and optical absorption", "method": {"name": "r²SCAN by independent particles, moved to HSE06's gap, without excitons, local fields, phonons or spin–orbit coupling", "program": "dft", "known_error": "In our tests on 54 crystals with direct gaps over 1.2 eV, it missed the refractive index measured below the gap by 3% on average, while Abbe numbers were about a quarter too high, and absorption near the edge was often only half the measured."}, "notes": ["If p, d or f levels of Pb form a band edge, spin–orbit coupling mixes them, which can shrink the spread between polarisations.", "The onsets share the error of HSE06's gap. In our tests on ten halides of Tl or Pb, HSE06 without spin–orbit coupling missed the measured gap by 0.3 eV on average, either way.", "In our tests on five halides of Tl or Pb, HSE06's gap with the coupling was 0.4 to 1.0 eV narrower than the measured one.", "The remaining notes are on the crystal's structure and ground state.", "Without spin–orbit coupling, the gap in r²SCAN of a halide of Tl or Pb is typically about 10% too narrow.", "With spin–orbit coupling a gap in r²SCAN is usually too narrow, so it needn't be nearer the real one than the gap without."], "caution": "Some of these results are doubtful; see the notes after them.", "values": {"refractive_index_at_long_wavelengths": 1.55, "electronic_permittivity": 2.39, "refractive_index_at_589_nm": 1.56, "birefringence_at_long_wavelengths": 0.0, "birefringence_at_589_nm": 0.001, "abbe_number": 48, "onset_of_direct_absorption_at_1_per_μm_eV": 6.51, "onset_above_band_gap_eV": 0.26, "onset_of_direct_absorption_at_10_per_μm_eV": 6.74, "direct_absorption_at_589_nm_per_μm": 0, "efficiency_of_an_ideal_solar_cell_0.5_μm_thick_by_direct_absorption_percent": 0.0}, "structure": {"cell": {"a": 5.51, "c": 5.064}, "sites": [["Na", "1a", 0, 0, 0], ["Pb", "1d", "1/3", "2/3", 0.5], ["Ga", "1e", "2/3", "1/3", 0], ["F", "6l", 0.3801, 0.0521, 0.7871]], "relaxed_in": "r²SCAN", "starting_structure": "a calculated one from the Alexandria database"}, "ground_state": {"method": "r²SCAN", "program": "dft", "energy_above_hull_meV_per_atom": 16, "magnetic_order": "none"}, "notes_on_the_results": {"notes": ["Every transition is moved up by 0.97 eV, which makes the least direct gap 6.49 eV, as in HSE06. The band gap in HSE06 is 6.25 eV, and without phonons nothing is absorbed between the two.", "The transition across r²SCAN's least direct gap, at A, is allowed: its Kane energy 2|p|²/m is 2.71 eV, as a mean over polarisations (0.00 across c and 8.1 along c).", "Some polarisation reaches 1 per μm at 6.49 eV, and at 6.67 eV all of them do, a spread of 0.18 eV. By axis, it is first reached at 6.67 eV across c and 6.49 eV along c.", "Up to 13 eV, the mean ε₂, smoothed by 0.1 eV, has 5 peaks, of which the lowest in energy and the most prominent are 2.1 at 7.4 eV, 2.7 at 8.2 eV, 2.9 at 8.8 eV and 2.2 at 10.0 eV.", "Spin–orbit coupling, which is left out, narrows the least direct gap by 0.71 eV, and may move the onsets by as much."]}, "run_times": {"this_property": ["HSE06 single point with band energies (9 atoms, 4×4×4 k-mesh, bands at 2 k-points): 20 s on 16 vCPUs (Intel Xeon).", "r²SCAN single point with independent-particle optics (9 atoms, 150 k-points, 70 bands, k·p interpolation between the k-points): 40 s on 4 vCPUs (Intel Xeon).", "r²SCAN single point with independent-particle optics (9 atoms, 150 k-points, 1 k-point for the optics, 20 empty bands): 17 s on 4 vCPUs (Intel Xeon).", "Together these used 9.1 vCPU-minutes."]}}